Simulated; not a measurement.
{"series": "Core levels of the products of the adsorption of PH3 on the metals, nitrides and oxides that meet in selective deposition", "what_changes": "the surface", "about": "These values are gathered from the members' own records, and the series may have further members that aren't given here. A pair of members is compared in the methods that have both. The methods disagree on it if two put it in opposite orders, each by more than any stated margin, and it's otherwise too close to tell if one is within that margin. Signs are counted likewise. A percentage is null where the mean size is within the margin. Agreement between methods doesn't show that they're right.", "quantities": [{"quantity": "P 2p3/2 binding energy from the Fermi level, in eV", "methods_and_checks": ["Plane-wave PAW DFT in VASP 6.6.1, as the difference of total energies with and without a core hole, corrected on a surface for the hole's periodic images. Each functional takes the same structure, which r²SCAN+rVV10 in our DFT code relaxed, mostly from a learned potential's proposal. Each element's binding energies are tied to one measured line, so the functionals' agreement on their size shows little, and it's their changes between members that test them. The runs have a frozen core, and on our test molecules r²SCAN's 2p shifts of Al, Si, P and S were on average 6 to 7% larger than all-electron PySCF's, by up to 0.6 eV, and some metals' were off by as large a share or more. A small shift whose initial- and final-state parts nearly cancel can be off by a larger one. A member with unlike atoms of an element gives the sort that its note names. Unless the quantity names an element, that atom can be of another element from one member to the next, as the one that binds comes first. Outside metals each face has its own zero, its vacuum level, so a change of binding energy between faces includes that of their potentials, and spectra wouldn't show it as it stands. Members can differ in their site and coverage, and their own records have the known errors."], "members": [{"member": "bare Co(0001)", "note": "2p3/2 of P in PH2, bonded to 2 H, and to 3 Co of the surface; its sort is unchecked against measurements", "r²SCAN": 129.43, "RPBE": 129.51, "PBEsol": 129.56}, {"member": "bare Ru(0001)", "note": "2p3/2 of P, bonded to 3 Ru of the surface; its sort is unchecked against measurements", "r²SCAN": 128.18, "RPBE": 128.28, "PBEsol": 128.4}, {"member": "Ru(0001), with a quarter layer of O in hcp hollows (2×2)", "note": "2p3/2 of P in PH2, bonded to 2 H, and to 3 Ru of the surface; its sort is unchecked against measurements", "r²SCAN": 129.5, "RPBE": 129.56, "PBEsol": 129.57}, {"member": "bare Mo(110)", "note": "2p3/2 of P, bonded to 4 Mo of the surface; its sort is unchecked against measurements", "r²SCAN": 127.97, "RPBE": 128.09, "PBEsol": 128.23}, {"member": "bare W(110)", "note": "2p3/2 of P in HP, bonded to H, and to 4 W of the surface; its sort is unchecked against measurements", "r²SCAN": 129.2, "RPBE": 129.27, "PBEsol": 129.34}], "agreement": {"margin": 0.1, "all methods": {"on_each_member's_sign": {"agree": 5, "disagree": 0}, "on_each_pair's_order": {"agree": 9, "disagree": 0, "too_close_to_tell": 1}}, "RPBE against r²SCAN": {"on_each_member's_sign": {"agree": 5, "disagree": 0}, "on_each_pair's_order": {"agree": 9, "disagree": 0, "too_close_to_tell": 1}, "mean_difference": 0.086, "mean_absolute_difference_as_percent_of_the_mean_size": 0.1, "mean_absolute_difference_in_changes_between_members_as_percent_of_their_mean_size": 3.5}, "PBEsol against r²SCAN": {"on_each_member's_sign": {"agree": 5, "disagree": 0}, "on_each_pair's_order": {"agree": 9, "disagree": 0, "too_close_to_tell": 1}, "mean_difference": 0.164, "mean_absolute_difference_as_percent_of_the_mean_size": 0.1, "mean_absolute_difference_in_changes_between_members_as_percent_of_their_mean_size": 10.9}}}, {"quantity": "shift from free PH3's P bonded to 3 H, in eV", "methods_and_checks": ["Plane-wave PAW DFT in VASP 6.6.1, as the difference of total energies with and without a core hole, corrected on a surface for the hole's periodic images. Each functional takes the same structure, which r²SCAN+rVV10 in our DFT code relaxed, mostly from a learned potential's proposal. Each element's binding energies are tied to one measured line, so the functionals' agreement on their size shows little, and it's their changes between members that test them. The runs have a frozen core, and on our test molecules r²SCAN's 2p shifts of Al, Si, P and S were on average 6 to 7% larger than all-electron PySCF's, by up to 0.6 eV, and some metals' were off by as large a share or more. A small shift whose initial- and final-state parts nearly cancel can be off by a larger one. A member with unlike atoms of an element gives the sort that its note names. Unless the quantity names an element, that atom can be of another element from one member to the next, as the one that binds comes first. Outside metals each face has its own zero, its vacuum level, so a change of binding energy between faces includes that of their potentials, and spectra wouldn't show it as it stands. Members can differ in their site and coverage, and their own records have the known errors."], "members": [{"member": "bare Co(0001)", "note": "2p3/2 of P in PH2, bonded to 2 H, and to 3 Co of the surface; counted from free PH3's P bonded to 3 H; its sort is unchecked against measurements", "r²SCAN": -2.6, "RPBE": -2.75, "PBEsol": -2.37}, {"member": "bare Ru(0001)", "note": "2p3/2 of P, bonded to 3 Ru of the surface; counted from free PH3's P bonded to 3 H; its sort is unchecked against measurements", "r²SCAN": -3.81, "RPBE": -3.89, "PBEsol": -3.46}, {"member": "Ru(0001), with a quarter layer of O in hcp hollows (2×2)", "note": "2p3/2 of P in PH2, bonded to 2 H, and to 3 Ru of the surface; counted from free PH3's P bonded to 3 H; its sort is unchecked against measurements", "r²SCAN": -2.33, "RPBE": -2.46, "PBEsol": -2.17}, {"member": "bare Mo(110)", "note": "2p3/2 of P, bonded to 4 Mo of the surface; counted from free PH3's P bonded to 3 H; its sort is unchecked against measurements", "r²SCAN": -4.43, "RPBE": -4.5, "PBEsol": -4.07}, {"member": "bare W(110)", "note": "2p3/2 of P in HP, bonded to H, and to 4 W of the surface; counted from free PH3's P bonded to 3 H; its sort is unchecked against measurements", "r²SCAN": -2.92, "RPBE": -3.09, "PBEsol": -2.78}], "agreement": {"margin": 0.1, "all methods": {"on_each_member's_sign": {"agree": 5, "disagree": 0}, "on_each_pair's_order": {"agree": 10, "disagree": 0}}, "RPBE against r²SCAN": {"on_each_member's_sign": {"agree": 5, "disagree": 0}, "on_each_pair's_order": {"agree": 10, "disagree": 0}, "mean_difference": -0.12, "mean_absolute_difference_as_percent_of_the_mean_size": 3.7, "mean_absolute_difference_in_changes_between_members_as_percent_of_their_mean_size": 5.0}, "PBEsol against r²SCAN": {"on_each_member's_sign": {"agree": 5, "disagree": 0}, "on_each_pair's_order": {"agree": 10, "disagree": 0}, "mean_difference": 0.248, "mean_absolute_difference_as_percent_of_the_mean_size": 7.7, "mean_absolute_difference_in_changes_between_members_as_percent_of_their_mean_size": 11.6}}}, {"quantity": "shift from the substrate's own line, of a surface atom that the species has changed, in eV", "methods_and_checks": ["Plane-wave PAW DFT in VASP 6.6.1, as the difference of total energies with and without a core hole, corrected on a surface for the hole's periodic images. Each functional takes the same structure, which r²SCAN+rVV10 in our DFT code relaxed, mostly from a learned potential's proposal. Each element's binding energies are tied to one measured line, so the functionals' agreement on their size shows little, and it's their changes between members that test them. The runs have a frozen core, and on our test molecules r²SCAN's 2p shifts of Al, Si, P and S were on average 6 to 7% larger than all-electron PySCF's, by up to 0.6 eV, and some metals' were off by as large a share or more. A small shift whose initial- and final-state parts nearly cancel can be off by a larger one. A member with unlike atoms of an element gives the sort that its note names. Unless the quantity names an element, that atom can be of another element from one member to the next, as the one that binds comes first. Outside metals each face has its own zero, its vacuum level, so a change of binding energy between faces includes that of their potentials, and spectra wouldn't show it as it stands. Members can differ in their site and coverage, and their own records have the known errors."], "members": [{"member": "bare Co(0001)", "note": "2p3/2 of surface Co bonded to 9 Co, and to P of the species; its own record has a doubt; its sort is unchecked against measurements", "r²SCAN": -0.04, "RPBE": -0.05, "PBEsol": -0.07}, {"member": "bare Ru(0001)", "note": "3d5/2 of surface Ru bonded to H and 9 Ru, and to P of the species; its sort is unchecked against measurements", "r²SCAN": -0.24, "RPBE": -0.24, "PBEsol": -0.25}, {"member": "Ru(0001), with a quarter layer of O in hcp hollows (2×2)", "note": "3d5/2 of surface Ru bonded to H and 9 Ru, and to P of the species; its sort is unchecked against measurements", "r²SCAN": -0.32, "RPBE": -0.3, "PBEsol": -0.32}, {"member": "bare Mo(110)", "note": "3d5/2 of surface Mo bonded to H and 10 Mo, and to P of the species; its sort is unchecked against measurements", "r²SCAN": -0.04, "RPBE": -0.07, "PBEsol": -0.09}, {"member": "bare W(110)", "note": "4f7/2 of surface W bonded to 10 W, and to P of the species; its sort is unchecked against measurements", "r²SCAN": -0.25, "RPBE": -0.25, "PBEsol": -0.24}], "agreement": {"margin": 0.1, "all methods": {"on_each_member's_sign": {"agree": 3, "disagree": 0, "too_close_to_tell": 2}, "on_each_pair's_order": {"agree": 6, "disagree": 0, "too_close_to_tell": 4}}, "RPBE against r²SCAN": {"on_each_member's_sign": {"agree": 3, "disagree": 0, "too_close_to_tell": 2}, "on_each_pair's_order": {"agree": 6, "disagree": 0, "too_close_to_tell": 4}, "mean_difference": -0.004, "mean_absolute_difference_as_percent_of_the_mean_size": 6.7, "mean_absolute_difference_in_changes_between_members_as_percent_of_their_mean_size": 14.3}, "PBEsol against r²SCAN": {"on_each_member's_sign": {"agree": 3, "disagree": 0, "too_close_to_tell": 2}, "on_each_pair's_order": {"agree": 6, "disagree": 0, "too_close_to_tell": 4}, "mean_difference": -0.016, "mean_absolute_difference_as_percent_of_the_mean_size": 11.2, "mean_absolute_difference_in_changes_between_members_as_percent_of_their_mean_size": 19.5}}}]}